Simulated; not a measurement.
{"material": "amorphous Si₃₄Sn₇Te₅₉", "family": "selector and phase-change alloys", "design": {"base": "Te", "second": "Si", "second_percent": 34, "third": "Sn", "third_percent": 7, "fourth": null, "fourth_percent": 0}, "nominal_atomic_percent": {"Si": 34.0, "Sn": 7.0, "Te": 59.0}, "method": "One cell of this glass, which learned potentials quenched from the melt and DFT then relaxed. One cell's values scatter about the glass's. The melts were cooled under a load, which was chosen to bring six trial glasses near their measured densities. So fast a quench leaves more disorder than a real glass has, and the composition may really crystallise or unmix. VASP then calculated the cells in r²SCAN+rVV10 at one k-point, without spin. A cell counts as relaxed if no force is over 0.15 eV/Å. A learned potential proposes how the ions follow a strain or a field, and directions in which it slides are pinned. That can leave one cell's modulus a fifth too high. The moduli are Voigt's averages, an upper bound. Neighbours are counted within 0.4 Å of the sum of their covalent radii but not across four-membered rings, and their means are over the atoms. The mean bond length averages each kind of bond's median. The formation energy is from the elements' crystals and molecules, whose runs had their own cutoff and k-meshes, with no correction. The electrons' responses are plain r²SCAN's. The spectrum is of independent electrons on a finer mesh, with the empty bands raised by HSE06's shift. Tauc's line is fitted where α is 100,000 to 400,000 per cm. The index is at 1550 nm, from that spectrum alone. The index leaves out the defects' absorption, below the Tauc gap or under 0.25 eV in r²SCAN. A nearly gapless cell's index can be a fifth from the others'.", "check_against_measurements": {"summary": "Against measurements on chalcogenide films and glasses, this method's mean error, and its root-mean-square error in a change, were: density 3% low and 4% (32 cases, and 1 with no value); Young's modulus 14% low and 20% (32 cases); index 7% high and 11% (18 cases); dielectric constant κ 4% high and 24% (8 cases, and 2 with no value); Tauc gap 22% low and 29% (27 cases). Over amorphous materials of all sorts, they were 1% high and 2% for 50 bond lengths, and 1% high and 13% for 53 coordination numbers. Between like materials the Tauc gap did no better than predicting no change. There were too few cases to judge dielectric constant κ. No formation energy or thermal conductivity was compared.", "properties": {"density": {"bar": "met", "least_change_taken_as_resolved": "10%"}, "Young's modulus": {"bar": "missed, with an error in a change of 20%, against a bar of 13% and 44% for predicting no change", "least_change_taken_as_resolved": "22%"}, "refractive index": {"bar": "missed, with an error in a change of 11%, against a bar of 3.5% and 22% for predicting no change", "least_change_taken_as_resolved": "13%"}, "mean bond length": {"bar": "missed, with an error in a change of 2.7% among films, against a bar of 2% and 22% for predicting no change", "least_change_taken_as_resolved": "4%"}, "mean coordination number": {"bar": "missed, with an error in a change of 13% (15% among films), against a bar of 10% and 69% for predicting no change", "least_change_taken_as_resolved": "17%"}}, "failed": {"Tauc gap, between like materials": "an error in a change of 29%, against a bar of 9% and 24% for predicting no change"}}, "atoms_in_the_cell": {"Si": 34, "Sn": 7, "Te": 59}, "density_g_per_cm3": 4.61, "youngs_modulus_gpa": 24.146, "mean_coordination": 2.88, "mean_bond_length_angstrom": 2.594, "formation_energy_ev_per_atom": -0.004, "bulk_modulus_gpa": 18.188, "shear_modulus_gpa": 9.441, "failures": [], "structure_from_the_learned_potential": {"cubic_cell_side_angstrom": 14.888, "positions_angstrom": {"Si": [[12.025, 10.609, 5.071], [2.721, 5.394, 12.421], [14.343, 8.762, 0.534], [4.597, 12.107, 5.533], [14.815, 6.729, 4.105], [1.54, 0.04, 1.391], [6.854, 13.406, 11.641], [9.238, 10.451, 10.506], [7.645, 13.18, 7.892], [7.682, 0.548, 10.848], [8.028, 12.65, 13.493], [12.161, 3.737, 2.919], [0.884, 11.156, 5.514], [6.062, 6.252, 14.455], [6.907, 5.915, 1.726], [14.726, 8.171, 13.153], [1.711, 9.04, 12.034], [10.212, 9.559, 4.004], [2.418, 12.818, 4.804], [0.329, 14.2, 7.839], [9.611, 4.748, 5.274], [13.865, 0.242, 13.318], [0.932, 7.877, 2.207], [14.497, 1.804, 9.747], [11.217, 7.509, 3.377], [12.789, 0.758, 0.478], [3.743, 6.655, 14.142], [9.44, 11.871, 6.998], [12.715, 7.159, 5.142], [2.283, 9.258, 5.385], [3.241, 5.916, 10.165], [8.929, 14.643, 14.431], [10.397, 5.326, 3.156], [14.023, 11.299, 12.557]], "Sn": [[7.544, 9.607, 1.011], [5.306, 5.403, 5.495], [5.395, 13.873, 2.012], [5.252, 1.754, 13.901], [0.611, 3.786, 0.279], [8.847, 6.031, 11.626], [6.656, 3.917, 9.103]], "Te": [[1.596, 0.272, 9.849], [1.862, 8.009, 9.717], [1.618, 6.898, 6.005], [0.044, 4.198, 8.941], [6.913, 11.548, 9.843], [4.578, 13.831, 12.521], [1.661, 0.118, 5.804], [5.486, 1.767, 10.595], [13.029, 0.55, 8.112], [12.116, 5.45, 9.855], [10.98, 13.973, 0.87], [3.608, 9.114, 13.666], [10.892, 11.706, 9.082], [11.949, 5.041, 6.363], [9.156, 4.975, 1.006], [12.77, 13.381, 11.88], [11.522, 5.723, 12.541], [11.554, 1.701, 4.226], [11.179, 12.963, 5.533], [0.142, 5.686, 12.74], [0.105, 11.665, 7.856], [9.445, 1.341, 12.491], [8.611, 9.691, 6.013], [6.79, 4.308, 13.093], [6.036, 2.831, 6.599], [12.857, 9.18, 11.784], [9.795, 10.933, 1.955], [13.412, 2.317, 11.983], [6.827, 7.995, 3.125], [3.241, 1.93, 1.692], [1.405, 11.455, 11.474], [12.67, 8.976, 6.907], [9.424, 4.021, 9.537], [14.214, 0.39, 2.538], [1.373, 14.488, 13.801], [7.497, 0.939, 1.216], [2.848, 3.985, 8.627], [2.548, 2.951, 12.851], [5.821, 4.085, 2.946], [12.171, 7.507, 0.987], [8.917, 2.34, 5.302], [9.796, 10.924, 12.955], [6.412, 11.915, 3.828], [7.482, 8.113, 13.486], [5.31, 13.919, 7.172], [7.989, 6.296, 6.275], [5.613, 6.527, 9.6], [14.062, 10.904, 3.63], [14.203, 11.268, 0.205], [2.925, 9.26, 2.938], [2.381, 12.685, 2.229], [4.321, 9.862, 6.737], [12.142, 3.203, 0.378], [9.203, 8.16, 9.608], [6.031, 11.681, 14.724], [4.458, 0.922, 3.99], [8.844, 0.383, 8.631], [2.46, 5.901, 1.372], [14.657, 4.234, 3.5]]}}, "structure_relaxed_by_dft": {"cubic_cell_side_angstrom": 14.97, "positions_angstrom": {"Si": [[12.131, 10.603, 5.163], [2.821, 5.481, 12.546], [14.367, 8.768, 0.552], [4.631, 12.145, 5.527], [14.844, 6.731, 4.101], [1.48, 14.958, 1.518], [6.85, 13.519, 11.765], [9.259, 10.538, 10.566], [7.638, 13.21, 7.941], [7.691, 0.553, 10.909], [8.101, 12.729, 13.555], [12.184, 3.789, 2.888], [0.901, 11.14, 5.602], [6.118, 6.318, 14.537], [6.947, 5.973, 1.714], [14.825, 8.212, 13.257], [1.765, 9.147, 12.268], [10.321, 9.602, 4.046], [2.419, 12.804, 4.851], [0.314, 14.203, 7.835], [9.666, 4.758, 5.283], [13.942, 0.258, 13.395], [0.892, 7.887, 2.21], [14.629, 1.758, 9.764], [11.268, 7.541, 3.39], [12.841, 0.795, 0.458], [3.782, 6.7, 14.321], [9.474, 11.918, 7.017], [12.756, 7.152, 5.144], [2.272, 9.235, 5.446], [3.379, 6.045, 10.327], [8.963, 14.743, 14.475], [10.411, 5.373, 3.158], [14.128, 11.377, 12.666]], "Sn": [[7.758, 9.641, 0.96], [5.311, 5.468, 5.504], [5.33, 13.968, 1.94], [5.365, 1.775, 13.799], [0.58, 3.856, 0.181], [8.879, 6.08, 11.623], [6.794, 3.955, 9.046]], "Te": [[1.641, 0.214, 9.799], [2.159, 8.246, 9.943], [1.549, 6.872, 6.017], [0.085, 4.102, 8.829], [6.919, 11.646, 9.967], [4.593, 13.88, 12.72], [1.562, 0.025, 5.756], [5.543, 1.845, 10.613], [13.098, 0.471, 8.205], [12.19, 5.674, 10.036], [11.031, 14.084, 0.824], [3.618, 9.181, 13.952], [10.894, 11.81, 9.133], [12.019, 5.025, 6.376], [9.166, 4.951, 1.023], [12.874, 13.451, 11.958], [11.504, 5.815, 12.661], [11.55, 1.753, 4.19], [11.325, 12.97, 5.635], [0.228, 5.758, 12.702], [0.099, 11.675, 7.922], [9.51, 1.329, 12.502], [8.683, 9.736, 6.022], [6.834, 4.396, 13.101], [5.951, 2.842, 6.606], [13.014, 9.257, 11.804], [9.945, 10.995, 2.018], [13.551, 2.314, 11.995], [6.861, 8.092, 3.052], [3.183, 1.875, 1.756], [1.499, 11.566, 11.709], [12.706, 8.918, 6.971], [9.586, 4.091, 9.514], [14.186, 0.354, 2.573], [1.365, 14.659, 13.976], [7.485, 0.939, 1.133], [2.866, 4.176, 8.709], [2.605, 3.023, 12.964], [5.748, 4.176, 2.891], [12.175, 7.529, 0.989], [8.927, 2.355, 5.242], [9.89, 11.031, 12.985], [6.444, 12.05, 3.828], [7.5, 8.183, 13.496], [5.297, 13.926, 7.231], [8.022, 6.298, 6.284], [5.738, 6.567, 9.617], [14.154, 10.981, 3.721], [14.164, 11.284, 0.235], [2.888, 9.25, 2.99], [2.316, 12.673, 2.287], [4.395, 9.839, 6.679], [12.179, 3.245, 0.357], [9.298, 8.254, 9.649], [6.191, 11.714, 14.887], [4.497, 0.929, 4.018], [8.824, 0.345, 8.678], [2.425, 5.896, 1.413], [14.678, 4.223, 3.506]]}}, "run_times": ["melt and quench on a learned NEP in LAMMPS, and an anneal on PET-MAD-S 1.6, 6 runs (100 atoms): 632 to 651 s each on 4 vCPUs (Intel Xeon).", "r²SCAN+rVV10 relaxation in VASP, 6 runs (100 atoms): 840 to 2,911 s each on 16 vCPUs (AMD EPYC).", "r²SCAN response to a field in VASP, 4 runs (100 atoms): 2,096 to 3,834 s each on 16 vCPUs (AMD EPYC, Intel Xeon).", "r²SCAN+rVV10 force constants in VASP, 4 runs (100 atoms): 720 to 1,224 s each on 16 vCPUs (AMD EPYC, Intel Xeon).", "r²SCAN+rVV10 elastic constants in VASP, 6 runs (100 atoms): 1,089 to 2,353 s each on 16 vCPUs (AMD EPYC).", "HSE06 levels in VASP, 4 runs (100 atoms): 158 to 1,251 s each on 16 vCPUs (AMD EPYC).", "r²SCAN optical spectrum in VASP, 4 runs (100 atoms): 663 to 1,163 s each on 16 vCPUs (AMD EPYC)."]}